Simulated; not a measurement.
{"formula": "MnCu5Ga2", "space_group": "P4/mmm", "property": "altermagnetism and spin splitting", "method": {"name": "r²SCAN", "program": "dft", "known_error": "Its classing of a given order agreed with a second analysis for all 137 antiferromagnets in our tests, so it is as sure as the calculated order and structure."}, "notes": ["The remaining notes are on the crystal's structure and ground state.", "r²SCAN can give a metal moments that are too large, or that the real one lacks, and can choose the wrong order."], "caution": "The crystal's structure or ground state is in some doubt; see the notes after the results.", "structure": {"cell": {"a": 4.171, "c": 5.781}, "sites": [["Mn", "1a", 0, 0, 0], ["Cu", "1d", 0.5, 0.5, 0.5], ["Cu", "4i", 0, 0.5, 0.2575], ["Ga", "1b", 0, 0, 0.5], ["Ga", "1c", 0.5, 0.5, 0]], "relaxed_in": "r²SCAN", "starting_structure": "a calculated one from the Open Quantum Materials Database"}, "values": {"is_altermagnet": false, "largest_spin_moment_within_a_sphere_μB": 3.8}, "ground_state": {"method": "r²SCAN", "program": "dft", "energy_above_hull_meV_per_atom": 34, "magnetic_order": "antiferromagnetic"}, "notes_on_the_results": {"notes": ["In the calculated order, spins are parallel out to 4.17 Å, and opposed in all of the Mn–Mn pairs at 5.78 Å and in none at 5.90 Å. The real crystal's pattern can be another.", "It isn't an altermagnet, since a translation takes one spin's atoms to the other's, which makes the two spins' bands the same at every k-point. None of the orders that were searched is one.", "The remaining notes are on the crystal's structure and ground state.", "Against the structure on which the magnetic orders were first compared, the lowest one's relaxation strains the crystal by up to 2.2%."]}}